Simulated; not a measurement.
{"formula": "KNa2Ag3Cl6", "space_group": "C2/m", "property": "spin–orbit splittings at the band edges", "method": {"name": "r²SCAN with spin–orbit coupling", "program": "dft", "known_error": "In our tests on 11 semiconductors with no atom heavier than tellurium, r²SCAN's split-off energies were typically 5% under the measured ones (in Carrier and Wei, arXiv:cond-mat/0403409), while its gaps are usually too narrow, and its spin splittings have had only one test against measurement (Sakano et al., arXiv:1205.3005)."}, "notes": ["The bands, and so the gap, were made self-consistent with spin–orbit coupling, with no atom moved.", "The crystal has an inversion, which with time reversal keeps every level twofold, so no band's spins are split.", "Coordinates of k are in the reciprocal axes of the conventional cell.", "The remaining notes are on the crystal's structure and ground state.", "r²SCAN+rVV10 puts Cu's and Ag's filled d levels too high, so such a compound's gap is typically 1 to 2 eV too narrow, and can close."], "values": {"r²SCAN_gap_without_the_coupling_eV": 2.97, "r²SCAN_gap_with_the_coupling_eV": 2.94, "valence_top_at": "zone-boundary point k = (1, 0, −0.5)", "conduction_bottom_at": "Γ", "valence_spin_splitting_meV": 0, "valence_spin_splitting_coefficient_α_eV_Å": 0, "conduction_spin_splitting_meV": 0, "conduction_spin_splitting_coefficient_α_eV_Å": 0}, "structure": {"cell": {"a": 17.179, "b": 4.028, "c": 7.961, "beta": 101.62}, "sites": [["K", "2a", 0, 0, 0], ["Na", "4i", 0.3309, 0, 0.6605], ["Ag", "2c", 0, 0, 0.5], ["Ag", "4i", 0.3361, 0, 0.1686], ["Cl", "4i", 0.1665, 0, 0.5842], ["Cl", "4i", 0.1761, 0, 0.0902], ["Cl", "4i", 0.4984, 0, 0.2721]], "relaxed_in": "r²SCAN+rVV10", "starting_structure": "a calculated one from the Alexandria database"}, "ground_state": {"method": "r²SCAN+rVV10", "program": "dft", "energy_above_hull_meV_per_atom": 30, "magnetic_order": "none"}, "notes_on_the_results": {"notes": ["Without the coupling, neither edge is a threefold level that lies clear of the other bands, so no split-off energy is given."]}, "run_times": {"this_property": ["r²SCAN single point, 2 runs (12 atoms): 14 s (36 k-points) and 29 s (162 k-points) on 4 vCPUs (Intel Xeon).", "r²SCAN single point with band energies (12 atoms, 36 k-points, bands at 85 k-points): 10 s on 16 vCPUs (Intel Xeon).", "r²SCAN single point with band energies (12 atoms, 36 k-points, bands at 21 k-points): 12 s on 4 vCPUs (Intel Xeon).", "r²SCAN+SOC single point with band energies (12 atoms, 36 k-points, with a search for the band edges over many further k-points): 18 s on 16 vCPUs (Intel Xeon).", "Together these used 11 vCPU-minutes."]}}